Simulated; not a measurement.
{"material": "amorphous SiO₂/largely crystalline HfO₂ with an oxide layer of 50% Dy and 50% In, at 3.6×10¹⁴ cations/cm²", "family": "thinner and thicker dipole layers between amorphous silica and largely crystalline hafnia", "design": {"dopant": "Dy", "codopant": "In", "share": 50, "cations": 4}, "added_cations_1e14_per_cm2": {"Dy": 1.81, "In": 1.81}, "method": "Learned potentials made this structure. NEP89 quenched the two films, and PET-MAD relaxed them, and then, with every mass set to 25 u, melted the middle of the stack at 5000 K, held it at 3200 K for 4.5 ps, cooled it to 1400 K in 9 ps and then to 100 K, and relaxed it. r²SCAN in our DFT code at 500 eV (PAW, Γ point, dipole correction) then relaxed it for up to 12 steps, towards 0.12 eV/Å. Atoms tagged 0 stayed where the potentials put them, and those tagged 2 moved as one body. The undoped stacks' and crystalline oxides' values were calculated beforehand in our DFT code, with the same PAW files. A threshold shift is the vacuum step of a blank, which is the same stack with a layer of HfO₂, less this stack's. The learned potential is poor for open 4f shells, so it melted Y in place of Dy, and only the DFT relaxation tells the two apart. There Dy is trivalent, with its 4f electrons held in the core, so their levels are left out of the gap. The blank's layer has as many cations as this one. What HSE06 adds to the blank is taken from a blank with eight. No cell was tested for whether bonds still join the silica to the hafnia.", "check_against_measurements": "At this dose the method failed its check. With La, Al and Y, mean shifts from the blank were 0.165 V off, where predicting no shift gives 0.166, though the three came out in the measured order. From the stack with no layer, which wasn't the check's zero, they were 0.05 V off. The measured values were interpolated or scaled from other doses, and the other elements and quantities are unchecked at this one. Measured with Dy alone, in other stacks: about −0.25 V from a 1 nm cap, of which an unknown share reached the interface (Van Elshocht et al., Journal of Vacuum Science and Technology B 27, 209, 2009). No measured shift was compared for In.", "limits": "There is no silicon channel, gate metal or fixed charge, and the layer was put at the interface by hand. The potentials have no explicit long-range electrostatics. PET-MAD's energies favour large dipoles more than r²SCAN's do, so it probably exaggerates differences between layers. The slab's free faces can set its gap. The melt's height is fixed by an assumed volume for each oxide, which the added thickness mostly repeats.", "note": "This is one small glass. Its step scatters from glass to glass by 0.6 to 1.2 V, depending on the layer, so only the mean of many is a prediction. A state's shares are as our DFT code divides it among the atoms, and another division would give other shares.", "caution": "Some of these results are doubtful; see the notes after them.", "zero_of_the_shifts": "The blank only adds HfO₂ to HfO₂, which should shift nothing, yet its vacuum step lies 0.21 ± 0.05 V from that of the stack with no layer, for an unknown cause. So the zero of these shifts is unsure by about that much, and those from the blank were mostly more negative than the measured ones. This layer's mean shift is negative from the blank and positive from the stack with no layer, so the calculation doesn't show which way it moves a threshold.", "threshold_shift_of_all_cells_V": {"mean": -0.118, "standard_error": 0.064, "cells": 128, "mean_from_the_stack_with_no_layer": 0.095}, "r2SCAN": {"vacuum_step_hafnia_less_silica_eV": -0.605, "slab_gap_eV": 3.658, "highest_filled_state_shares": {"O": 0.95, "Si": 0.0, "Hf": 0.05, "In": 0.0, "Dy": 0.0}, "lowest_empty_state_shares": {"O": 0.58, "Si": 0.02, "Hf": 0.12, "In": 0.23, "Dy": 0.04}, "threshold_shift_V": -0.738, "largest_force_left_eV_per_angstrom": 0.426, "dopants": {"Dy": {"effective_coordination_number": 5.26, "oxygen_bond_angstrom": 2.26, "share_of_its_oxygens_on_Si": 0.27, "share_of_its_oxygens_on_Hf": 0.82}, "In": {"effective_coordination_number": 3.99, "oxygen_bond_angstrom": 2.041, "share_of_its_oxygens_on_Si": 0.5, "share_of_its_oxygens_on_Hf": 0.62}}, "Si_O_Si_bridges": 43, "oxygens_on_one_Si": 10, "O_O_bonds": 0}, "structure_from_the_learned_potentials": {"cell_angstrom": [10.5, 10.5, 28.0], "elements": "O O O O O Si Si O Si Si Si O Si Si O O O Si O Si Si O O Si Si Si O O O O O Si O O O O O O O O Si O O O Si O O O O O O O O Si O O O Si Si O Si Si Si O Si O Si O O O O O Hf O O O Hf O Hf O O O O O O O Hf O O O Hf Hf O O O O Hf O O O O O O Hf Hf O Hf O Hf O O Hf O O Hf Hf O O Hf O Hf O Hf O Hf O Hf O O Hf O Hf O O Hf O O O O O O O Hf Hf O O O In Dy O O O Dy In", "tags": "1010110000001111001011010011000100110011101000010101110010110100101101102112222212121122122122212121111111122221112221122112111222121212212112111111111111", "positions_angstrom": [[9.664, 7.404, 10.362], [6.463, 9.793, 5.344], [8.346, 6.278, 12.288], [7.145, 3.904, 5.724], [5.76, 9.047, 14.714], [9.277, 0.829, 9.074], [5.062, 9.721, 6.182], [4.737, 3.018, 6.268], [2.286, 0.317, 6.261], [1.471, 7.931, 7.53], [6.609, 5.971, 8.617], [3.157, 4.156, 7.998], [2.006, 5.75, 11.932], [9.56, 6.037, 11.223], [1.267, 8.228, 9.131], [5.114, 2.932, 11.071], [5.326, 6.929, 8.242], [5.747, 4.28, 6.459], [6.783, 8.998, 18.684], [3.699, 2.698, 7.457], [0.154, 8.686, 10.212], [6.068, 5.049, 12.73], [3.79, 0.089, 5.625], [6.747, 6.085, 11.796], [8.681, 3.822, 6.292], [6.807, 9.943, 8.611], [9.82, 10.005, 9.827], [3.053, 9.682, 13.032], [4.597, 8.189, 6.072], [6.177, 4.528, 8.01], [0.676, 4.201, 8.636], [4.015, 2.157, 10.243], [8.748, 3.639, 7.912], [8.982, 10.395, 5.404], [0.385, 5.83, 12.12], [6.813, 5.835, 10.194], [1.889, 9.407, 6.973], [8.011, 6.479, 7.896], [9.736, 2.194, 9.824], [7.642, 0.795, 9.017], [2.167, 4.197, 9.297], [4.516, 2.015, 8.676], [3.672, 2.401, 19.01], [9.978, 0.842, 7.621], [9.97, 1.032, 6.005], [5.452, 10.163, 7.721], [8.366, 7.775, 5.581], [2.524, 2.866, 10.146], [2.732, 6.909, 7.278], [0.79, 9.022, 11.678], [0.962, 0.732, 5.397], [4.709, 1.196, 13.643], [3.647, 0.764, 11.043], [1.867, 8.61, 12.815], [9.45, 2.54, 5.645], [2.49, 1.681, 7.135], [6.043, 7.528, 11.964], [7.912, 9.303, 5.922], [6.675, 8.953, 11.602], [6.707, 9.092, 9.984], [9.066, 6.73, 6.636], [5.23, 7.832, 15.581], [4.341, 6.862, 6.933], [4.889, 5.607, 6.028], [4.162, 0.22, 12.473], [9.337, 5.275, 5.954], [9.733, 3.685, 9.183], [7.921, 9.262, 12.609], [0.046, 7.358, 6.966], [2.327, 5.424, 10.368], [9.287, 4.724, 10.337], [7.828, 9.237, 7.556], [9.531, 9.379, 21.116], [1.01, 8.486, 14.232], [4.037, 8.217, 16.682], [0.144, 0.629, 20.837], [6.863, 7.629, 22.207], [5.711, 2.379, 22.647], [4.272, 2.377, 21.127], [2.903, 9.371, 22.589], [3.026, 3.826, 16.438], [0.459, 5.88, 22.652], [8.427, 4.111, 17.161], [5.712, 5.882, 22.647], [6.758, 6.247, 18.866], [7.595, 1.986, 13.489], [6.863, 4.13, 22.213], [2.902, 5.874, 22.6], [8.461, 10.136, 15.071], [0.145, 4.127, 20.84], [9.528, 2.379, 21.119], [10.386, 0.079, 17.751], [2.866, 0.628, 20.642], [5.392, 4.127, 20.831], [2.903, 2.37, 22.606], [0.103, 1.103, 16.008], [9.53, 5.879, 21.115], [1.126, 1.452, 18.424], [0.46, 2.376, 22.656], [2.576, 4.736, 13.045], [1.194, 4.203, 18.093], [3.012, 1.317, 16.473], [4.472, 6.651, 14.768], [3.39, 5.041, 14.808], [8.299, 7.561, 18.304], [6.756, 2.441, 19.274], [1.354, 2.562, 16.688], [5.393, 7.625, 20.821], [4.274, 5.875, 21.126], [2.869, 7.615, 20.641], [8.15, 2.383, 22.585], [6.775, 0.199, 14.088], [0.008, 3.732, 15.721], [4.068, 6.001, 18.972], [1.611, 7.624, 22.226], [1.61, 4.124, 22.232], [8.119, 4.129, 20.628], [9.355, 7.182, 16.449], [7.056, 4.25, 18.589], [8.119, 0.633, 20.627], [6.86, 0.63, 22.21], [1.63, 6.081, 16.025], [4.816, 2.356, 16.349], [8.15, 9.38, 22.577], [3.226, 4.267, 18.502], [6.349, 7.353, 16.666], [6.905, 0.592, 18.708], [2.867, 4.117, 20.648], [0.46, 9.377, 22.654], [4.276, 9.376, 21.119], [9.484, 9.159, 18.896], [1.612, 0.625, 22.228], [1.631, 9.539, 17.5], [0.147, 7.63, 20.832], [10.273, 5.306, 17.023], [5.712, 9.379, 22.64], [8.151, 5.883, 22.579], [4.102, 9.287, 19.083], [8.121, 7.627, 20.625], [8.551, 1.024, 17.676], [5.309, 3.936, 17.569], [5.39, 0.629, 20.825], [3.164, 0.441, 18.379], [5.207, 7.676, 18.425], [4.801, 3.634, 14.706], [6.518, 1.522, 15.74], [5.656, 10.088, 12.16], [1.994, 8.071, 16.154], [9.154, 8.357, 14.33], [2.56, 7.223, 12.348], [5.132, 0.742, 17.761], [9.519, 6.0, 18.865], [8.672, 2.192, 15.67], [5.865, 3.053, 12.949]]}, "structure_after_r2SCAN": {"cell_angstrom": [10.5, 10.5, 28.0], "elements": "O O O O O Si Si O Si Si Si O Si Si O O O Si O Si Si O O Si Si Si O O O O O Si O O O O O O O O Si O O O Si O O O O O O O O Si O O O Si Si O Si Si Si O Si O Si O O O O O Hf O O O Hf O Hf O O O O O O O Hf O O O Hf Hf O O O O Hf O O O O O O Hf Hf O Hf O Hf O O Hf O O Hf Hf O O Hf O Hf O Hf O Hf O Hf O O Hf O Hf O O Hf O O O O O O O Hf Hf O O O In Dy O O O Dy In", "tags": "1010110000001111001011010011000100110011101000010101110010110100101101102112222212121122122122212121111111122221112221122112111222121212212112111111111111", "positions_angstrom": [[9.638, 7.393, 10.15], [6.463, 9.793, 5.344], [8.425, 6.461, 12.205], [7.145, 3.904, 5.724], [5.508, 8.958, 14.4], [9.25, 0.846, 9.06], [5.062, 9.721, 6.182], [4.737, 3.018, 6.268], [2.286, 0.317, 6.261], [1.471, 7.931, 7.53], [6.609, 5.971, 8.617], [3.157, 4.156, 7.998], [2.017, 5.814, 11.782], [9.578, 6.093, 11.098], [1.294, 8.265, 9.116], [5.066, 3.031, 10.983], [5.326, 6.929, 8.242], [5.747, 4.28, 6.459], [6.27, 8.966, 18.221], [3.699, 2.698, 7.457], [0.112, 8.693, 10.122], [6.48, 4.93, 12.742], [3.79, 0.089, 5.625], [6.826, 6.084, 11.782], [8.681, 3.822, 6.292], [6.807, 9.943, 8.611], [9.768, 10.004, 9.779], [2.906, 9.703, 12.973], [4.597, 8.189, 6.072], [6.177, 4.528, 8.01], [0.676, 4.201, 8.636], [3.969, 2.187, 10.227], [8.748, 3.639, 7.912], [8.982, 10.395, 5.404], [0.401, 5.946, 11.994], [6.842, 5.834, 10.184], [1.889, 9.407, 6.973], [8.011, 6.479, 7.896], [9.724, 2.196, 9.823], [7.617, 0.814, 8.997], [2.164, 4.226, 9.267], [4.516, 2.015, 8.676], [3.118, 2.279, 18.48], [9.978, 0.842, 7.621], [9.97, 1.032, 6.005], [5.452, 10.163, 7.721], [8.366, 7.775, 5.581], [2.492, 2.91, 10.134], [2.732, 6.909, 7.278], [0.682, 8.987, 11.606], [0.962, 0.732, 5.397], [4.568, 1.112, 13.726], [3.588, 0.848, 11.086], [1.788, 8.587, 12.714], [9.45, 2.54, 5.645], [2.49, 1.681, 7.135], [6.023, 7.473, 11.939], [7.912, 9.303, 5.922], [6.571, 8.946, 11.58], [6.68, 9.075, 9.965], [9.066, 6.73, 6.636], [5.091, 7.666, 15.212], [4.341, 6.862, 6.933], [4.889, 5.607, 6.028], [4.066, 0.202, 12.487], [9.337, 5.275, 5.954], [9.735, 3.684, 9.179], [7.823, 9.264, 12.572], [0.046, 7.358, 6.966], [2.336, 5.527, 10.218], [9.275, 4.72, 10.332], [7.828, 9.237, 7.556], [8.965, 9.283, 20.586], [0.881, 8.336, 14.053], [3.839, 8.04, 16.228], [-0.422, 0.533, 20.307], [6.296, 7.532, 21.677], [5.145, 2.283, 22.116], [3.706, 2.281, 20.597], [2.337, 9.274, 22.059], [2.652, 3.477, 15.881], [-0.107, 5.783, 22.122], [7.947, 4.14, 16.794], [5.146, 5.786, 22.116], [6.235, 6.138, 18.468], [7.395, 1.782, 13.422], [6.297, 4.033, 21.682], [2.336, 5.777, 22.07], [8.335, 9.667, 15.223], [-0.422, 4.031, 20.31], [8.962, 2.283, 20.589], [9.768, -0.144, 16.932], [2.3, 0.531, 20.111], [4.825, 4.031, 20.301], [2.337, 2.273, 22.075], [-0.412, 1.109, 15.301], [8.964, 5.783, 20.585], [0.602, 1.236, 17.728], [-0.107, 2.28, 22.126], [2.544, 4.696, 12.789], [0.771, 4.017, 17.578], [2.509, 1.044, 15.899], [4.499, 6.451, 14.362], [3.292, 4.937, 14.582], [7.79, 7.475, 17.819], [6.167, 2.312, 18.737], [0.911, 2.38, 16.123], [4.827, 7.529, 20.291], [3.708, 5.779, 20.596], [2.303, 7.519, 20.111], [7.584, 2.286, 22.054], [6.76, -0.019, 14.15], [-0.438, 3.747, 15.265], [3.557, 5.914, 18.454], [1.045, 7.528, 21.696], [1.044, 4.028, 21.702], [7.553, 4.033, 20.097], [9.209, 6.986, 15.978], [6.461, 4.163, 18.148], [7.553, 0.537, 20.097], [6.294, 0.533, 21.68], [1.712, 5.861, 15.746], [4.319, 2.011, 15.82], [7.584, 9.283, 22.047], [2.781, 4.144, 17.942], [6.242, 7.264, 16.28], [6.477, 0.554, 18.031], [2.301, 4.02, 20.118], [-0.106, 9.28, 22.124], [3.71, 9.279, 20.588], [8.94, 9.082, 18.297], [1.046, 0.529, 21.698], [1.12, 9.375, 17.061], [-0.419, 7.533, 20.302], [9.82, 5.14, 16.702], [5.145, 9.283, 22.11], [7.585, 5.787, 22.049], [3.517, 9.13, 18.562], [7.555, 7.531, 20.095], [8.337, 1.178, 17.384], [4.779, 3.832, 17.065], [4.823, 0.533, 20.295], [2.578, 0.311, 17.9], [4.761, 7.591, 18.05], [4.736, 3.558, 14.439], [6.354, 1.189, 15.778], [5.527, 10.078, 12.076], [1.756, 7.84, 15.997], [9.132, 8.033, 14.035], [2.583, 7.272, 12.209], [4.555, 0.587, 17.29], [9.01, 5.931, 18.428], [8.293, 2.408, 15.407], [5.856, 3.014, 12.802]]}, "notes_on_the_results": {"known_limit": "Where our DFT code holds a lanthanide's 4f shell in the core, it uses pslibrary's PAW files with an added f projector. That projector was set by agreement with VASP, so a repeat in VASP isn't wholly independent. "}, "run_times": ["melt and quench of 2 cells with the learned potential PET-MAD, 64 runs (154 atoms): 1,740 to 5,097 s each on 4 vCPUs (AMD EPYC, Intel Xeon).", "r²SCAN relaxation in our DFT code, 128 runs (154 atoms): 79 to 1,364 s each on 16 vCPUs (AMD EPYC, Intel Xeon).", "HSE06 single point in our DFT code, 4 runs (154 atoms): 399 to 471 s each on 16 vCPUs (AMD EPYC)."]}